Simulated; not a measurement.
{"material": "amorphous Sr₀.₇Zr₀.₃O₁.₃ on monolayer WS₂", "family": "amorphous insulators on monolayer channels", "design": {"channel": "WS2", "host": "Sr", "guest": "Zr", "share": 0.3, "nitrogen": 0}, "what": "one cell of amorphous Sr₀.₇Zr₀.₃O₁.₃", "formula": "Sr30Zr13O56", "method": "Quenched from the melt with the learned potential PET-MAD, which also gave the vibrations, and relaxed with its cell in r²SCAN (our DFT code). The gap with vibrations is from one snapshot, so its difference from the gap at rest is noisy. A gap is at Γ. It passes over one filled level for every 20 anions, and up to as many empty ones that are spread over fewer than ten atoms. The optical permittivity is from r²SCAN in VASP.", "check_against_measurements": {"summary": "This method failed its check, against 20 barriers for holes by photoemission on MoS₂ and WS₂ of one or more layers. A change of insulator was 1.31 eV off (root mean square), where 0.5 was allowed and predicting no change gives 1.28. The values were 1.0 eV off, and the worst, one each of TiO₂ and ZnO, 2.5 eV. Three changes of channel on silica were 0.95 eV off, against 0.57. Six conduction edges by internal photoemission were from 0.4 eV too low to 1.4 eV too high. These figures are from before hydrogen was tethered to the anions in the melt. The channel's gap, which the barrier for electrons subtracts, is unchecked, as are the density, the permittivity and the bonds.", "properties": {}}, "caveats": ["By our own rule, a cell is partly crystallised if its cations' strongest Bragg peak is over half a perfect crystal's. Glassy ones have 0.15 to 0.4 of it, and some lie between.", "The hybrid's gaps of these glasses can miss those of real films by about 2 eV either way. Silica's is 9.9 eV against a measured 8.9 (Afanas'ev and Stesmans, 2000)."], "quench_ps": 13.8, "partly_crystallised": false, "density_g_cm3": 4.458, "optical_permittivity_zz": 3.371, "gap_ev": {"r2scan": 3.335, "hse06": 4.277, "dielectric_dependent_pbe0": 5.412, "dielectric_dependent_pbe0_with_vibrations": 5.118}, "cations": {"Sr": {"anions_around": 5.9, "median_bond_angstrom": 2.535}, "Zr": {"anions_around": 5.231, "median_bond_angstrom": 2.056}}, "largest_force_left_ev_angstrom": 0.043, "structure_from_learned_potential": {"lattice_angstrom": [[12.063, 0.0, 0.0], [0.0, 12.063, 0.0], [0.0, 0.0, 12.063]], "sites_fractional": [["Zr", 0.0699, 0.146, 0.3384], ["Zr", 0.2344, 0.6733, 0.0132], ["O", 0.0981, 0.2148, 0.6711], ["Sr", 0.3879, 0.2431, 0.3766], ["Sr", 0.6754, 0.9932, 0.1329], ["O", 0.7983, 0.0427, 0.978], ["Sr", 0.5012, 0.6675, 0.5619], ["Sr", 0.892, 0.1757, 0.1043], ["O", 0.2053, 0.8793, 0.6367], ["O", 0.7261, 0.1695, 0.212], ["Sr", 0.2328, 0.2427, 0.1234], ["O", 0.6087, 0.1846, 0.9994], ["Zr", 0.7944, 0.5185, 0.192], ["Sr", 0.4611, 0.9731, 0.3558], ["O", 0.2577, 0.3155, 0.51], ["O", 0.6781, 0.6552, 0.4511], ["O", 0.1475, 0.816, 0.0395], ["Zr", 0.1034, 0.3371, 0.5666], ["O", 0.1229, 0.3085, 0.9777], ["O", 0.6325, 0.0397, 0.7777], ["Sr", 0.9851, 0.6972, 0.919], ["Sr", 0.2068, 0.4371, 0.8545], ["Zr", 0.86, 0.9627, 0.8371], ["O", 0.3919, 0.788, 0.9067], ["O", 0.5531, 0.4571, 0.5292], ["O", 0.6446, 0.5949, 0.2177], ["O", 0.5706, 0.9152, 0.9768], ["O", 0.0393, 0.2596, 0.215], ["Sr", 0.9209, 0.136, 0.6074], ["O", 0.3923, 0.5802, 0.709], ["Sr", 0.7538, 0.4716, 0.9094], ["O", 0.8447, 0.6138, 0.0606], ["Sr", 0.7233, 0.3788, 0.6166], ["O", 0.4468, 0.1069, 0.5063], ["Sr", 0.394, 0.3922, 0.639], ["Sr", 0.6385, 0.0506, 0.5658], ["Sr", 0.1761, 0.8751, 0.4335], ["Zr", 0.5209, 0.9132, 0.8255], ["O", 0.2662, 0.6902, 0.4467], ["Sr", 0.4673, 0.5154, 0.1165], ["O", 0.8141, 0.8061, 0.8776], ["O", 0.3239, 0.2726, 0.7758], ["Sr", 0.0107, 0.4291, 0.0821], ["Sr", 0.7566, 0.7372, 0.6984], ["Sr", 0.2202, 0.8925, 0.8434], ["Sr", 0.1629, 0.9725, 0.1501], ["O", 0.3484, 0.6836, 0.1434], ["O", 0.9702, 0.4922, 0.8713], ["O", 0.8283, 0.9392, 0.6699], ["O", 0.3509, 0.5524, 0.9498], ["O", 0.6821, 0.3111, 0.8024], ["O", 0.9403, 0.5449, 0.2631], ["O", 0.7889, 0.5417, 0.7209], ["O", 0.4937, 0.1012, 0.206], ["O", 0.6729, 0.9214, 0.4037], ["O", 0.9736, 0.6803, 0.6707], ["Sr", 0.0094, 0.8707, 0.6193], ["Sr", 0.6905, 0.7422, 0.0415], ["O", 0.1116, 0.592, 0.0742], ["O", 0.9342, 0.4201, 0.5786], ["Sr", 0.0928, 0.1584, 0.8631], ["O", 0.0092, 0.2566, 0.4501], ["O", 0.5612, 0.8333, 0.1972], ["O", 0.8676, 0.1452, 0.8061], ["Zr", 0.9579, 0.5209, 0.7109], ["Zr", 0.4541, 0.6422, 0.8518], ["Zr", 0.6522, 0.7745, 0.3253], ["O", 0.0298, 0.0264, 0.4648], ["O", 0.7594, 0.4575, 0.3611], ["Zr", 0.3621, 0.7078, 0.3173], ["O", 0.0216, 0.951, 0.8263], ["O", 0.4849, 0.7802, 0.4029], ["O", 0.8033, 0.3802, 0.1014], ["O", 0.427, 0.3101, 0.0974], ["O", 0.3001, 0.8695, 0.2752], ["O", 0.1787, 0.68, 0.8504], ["O", 0.586, 0.5946, 0.9395], ["Sr", 0.8773, 0.9323, 0.3637], ["Sr", 0.4073, 0.8812, 0.0901], ["O", 0.753, 0.1993, 0.5283], ["O", 0.9947, 0.777, 0.407], ["Zr", 0.5944, 0.4944, 0.3729], ["O", 0.3914, 0.0072, 0.7982], ["Sr", 0.892, 0.5968, 0.4489], ["O", 0.2407, 0.0763, 0.0027], ["Sr", 0.2081, 0.6663, 0.6464], ["Sr", 0.9951, 0.7187, 0.2027], ["Zr", 0.7066, 0.1635, 0.8644], ["Sr", 0.8152, 0.273, 0.3589], ["O", 0.9878, 0.0377, 0.2314], ["O", 0.2286, 0.1244, 0.3026], ["O", 0.5541, 0.7669, 0.7408], ["O", 0.1309, 0.4748, 0.6676], ["Sr", 0.2978, 0.1101, 0.6407], ["O", 0.4441, 0.5579, 0.3255], ["O", 0.793, 0.8, 0.2314], ["Zr", 0.5711, 0.2353, 0.16], ["Sr", 0.4081, 0.1768, 0.9219], ["O", 0.5609, 0.3478, 0.2913]]}, "structure_after_r2scan": {"lattice_angstrom": [[12.137, 0.199, -0.238], [0.199, 12.029, 0.238], [-0.238, 0.238, 12.031]], "sites_fractional": [["Zr", 0.0714, 0.1464, 0.3365], ["Zr", 0.2284, 0.6772, 0.0126], ["O", 0.1331, 0.1953, 0.6755], ["Sr", 0.4353, 0.3026, 0.4162], ["Sr", 0.6633, 0.9949, 0.126], ["O", 0.7885, 0.0366, 0.9575], ["Sr", 0.4792, 0.6626, 0.5529], ["Sr", 0.8806, 0.1713, 0.0952], ["O", 0.1748, 0.8394, 0.6231], ["O", 0.7414, 0.1532, 0.2231], ["Sr", 0.2727, 0.2444, 0.1468], ["O", 0.6385, 0.2023, 0.0072], ["Zr", 0.7981, 0.5212, 0.1955], ["Sr", 0.4436, 0.998, 0.3479], ["O", 0.29, 0.327, 0.5492], ["O", 0.6712, 0.6584, 0.4556], ["O", 0.1774, 0.8358, 0.0193], ["Zr", 0.1284, 0.3304, 0.5818], ["O", 0.1541, 0.317, 0.9982], ["O", 0.5814, 0.0527, 0.7621], ["Sr", 0.9712, 0.6771, 0.9127], ["Sr", 0.2243, 0.443, 0.8632], ["Zr", 0.8459, 0.9544, 0.8196], ["O", 0.3873, 0.7903, 0.9003], ["O", 0.5575, 0.4341, 0.5236], ["O", 0.6523, 0.6031, 0.2211], ["O", 0.5425, 0.9495, 0.9664], ["O", 0.0158, 0.2611, 0.2187], ["Sr", 0.9451, 0.1432, 0.6102], ["O", 0.3943, 0.5696, 0.7151], ["Sr", 0.7382, 0.4538, 0.9132], ["O", 0.8376, 0.6132, 0.0598], ["Sr", 0.7334, 0.3457, 0.6156], ["O", 0.4663, 0.1244, 0.5006], ["Sr", 0.452, 0.3778, 0.6957], ["Sr", 0.6553, 0.0462, 0.5592], ["Sr", 0.1631, 0.8735, 0.4289], ["Zr", 0.4899, 0.9166, 0.8168], ["O", 0.2757, 0.6875, 0.4461], ["Sr", 0.476, 0.5238, 0.1252], ["O", 0.8057, 0.7992, 0.8739], ["O", 0.334, 0.2697, 0.8083], ["Sr", 0.0195, 0.4291, 0.0892], ["Sr", 0.7364, 0.7194, 0.6986], ["Sr", 0.1965, 0.8764, 0.8141], ["Sr", 0.1606, 0.9794, 0.1452], ["O", 0.3411, 0.6813, 0.1469], ["O", 0.9584, 0.4752, 0.8825], ["O", 0.7991, 0.9133, 0.6614], ["O", 0.3537, 0.5611, 0.9569], ["O", 0.635, 0.3055, 0.7881], ["O", 0.9422, 0.5542, 0.2666], ["O", 0.7787, 0.5154, 0.7224], ["O", 0.5062, 0.1156, 0.1971], ["O", 0.6639, 0.9296, 0.3899], ["O", 0.9498, 0.6537, 0.6546], ["Sr", 0.9807, 0.8524, 0.6013], ["Sr", 0.6855, 0.745, 0.0382], ["O", 0.0977, 0.6124, 0.0746], ["O", 0.9376, 0.3619, 0.6214], ["Sr", 0.1717, 0.1693, 0.8755], ["O", 0.0466, 0.2678, 0.4507], ["O", 0.5486, 0.8328, 0.1862], ["O", 0.8116, 0.1319, 0.7596], ["Zr", 0.947, 0.4927, 0.7183], ["Zr", 0.4518, 0.6451, 0.8513], ["Zr", 0.6414, 0.7852, 0.3218], ["O", 0.0186, 0.0315, 0.4587], ["O", 0.7758, 0.4642, 0.3755], ["Zr", 0.3616, 0.7182, 0.3136], ["O", 0.0038, 0.95, 0.7988], ["O", 0.4812, 0.7953, 0.3997], ["O", 0.7984, 0.3787, 0.1156], ["O", 0.4509, 0.3235, 0.0967], ["O", 0.29, 0.8737, 0.2704], ["O", 0.1677, 0.6692, 0.8485], ["O", 0.5878, 0.5941, 0.9384], ["Sr", 0.8598, 0.9602, 0.3481], ["Sr", 0.3874, 0.888, 0.0771], ["O", 0.7762, 0.185, 0.5058], ["O", 0.9807, 0.7848, 0.4017], ["Zr", 0.6134, 0.5078, 0.3816], ["O", 0.3512, 0.0034, 0.7944], ["Sr", 0.8907, 0.61, 0.4513], ["O", 0.2792, 0.0857, 0.035], ["Sr", 0.2001, 0.6441, 0.6379], ["Sr", 0.9754, 0.7325, 0.2019], ["Zr", 0.6809, 0.1524, 0.8502], ["Sr", 0.8366, 0.2806, 0.3488], ["O", 0.9932, 0.036, 0.2232], ["O", 0.2269, 0.1159, 0.3079], ["O", 0.5361, 0.7689, 0.7373], ["O", 0.1206, 0.4662, 0.6801], ["Sr", 0.3277, 0.1329, 0.6391], ["O", 0.4575, 0.5684, 0.3351], ["O", 0.7798, 0.8152, 0.2235], ["Zr", 0.5949, 0.2464, 0.1672], ["Sr", 0.4384, 0.1655, 0.9515], ["O", 0.5883, 0.3634, 0.2886]]}, "run_times": ["r²SCAN and HSE06 on the channel in our DFT code, 2 runs (3 to 12 atoms): 22 to 28 s each on 16 vCPUs (AMD EPYC, Intel Xeon).", "melt, quench and vibrations of the glass with PET-MAD, 6 runs (99 atoms): 1,698 to 3,676 s each on 4 vCPUs (AMD EPYC).", "r²SCAN relaxation of the glass in our DFT code, 6 runs (99 atoms): 137 to 946 s each on 16 vCPUs (AMD EPYC, Intel Xeon).", "levels of the glass in our DFT code, once with HSE06 and twice with dielectric-dependent PBE0, 6 runs (99 atoms): 280 to 644 s each on 16 vCPUs (AMD EPYC, Intel Xeon).", "melt and quench of the film with PET-MAD, 16 runs (120 atoms): 625 to 4,192 s each on 4 vCPUs (AMD EPYC, Intel Xeon).", "relaxation of the sheet on the film with PET-MAD and D3, 16 runs (156 atoms): 292 to 916 s each on 4 vCPUs (AMD EPYC).", "r²SCAN+rVV10 relaxation of the stack in our DFT code, 15 runs (156 atoms): 89 to 146 s each on 16 vCPUs (AMD EPYC, Intel Xeon).", "r²SCAN+rVV10 relaxation of the stack in our DFT code, with no result as it stopped with an error, 2 runs: 159 to 172 s each on 16 vCPUs (AMD EPYC)."]}